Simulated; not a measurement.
{"formula": "Ba3GdFe2O9", "space_group": "P3m1", "property": "electric field gradients and quadrupole couplings", "method": {"name": "r²SCAN+U (U = 2.5 eV on Fe)", "program": "dft", "known_error": "In our tests on 74 crystals, none a known magnet or with a U, 83 quadrupole couplings lay typically 10% from the measured ones, but small ones can be far off, and in four salts with nearly degenerate d orbitals Fe's Mössbauer splittings were mostly 1.6 to 3 times too large."}, "notes": ["The gradients are for atoms at rest. Vzz is the tensor's principal value of largest size. A coupling is the size of eQVzz/h, for the isotope's tabulated quadrupole moment Q (Stone, IAEA, INDC(NDS)-0833, 2021). A site's number counts its element's sites in the structure's order.", "Spin–orbit coupling is left out, which can move the gradients at and beside Gd. In our tests it moved some heavy elements' by next to nothing, and Bi's in Bi₂Se₃ by over half.", "The gradient at Gd1 and Gd2 is less sure than the known error says: in our tests on three metals, Gd's was 0.4 to 1.6 times the measured one.", "The gradients are those of the magnetic state, whose order, uneven filling of the orbitals or slight distortion can give a site a gradient or an asymmetry that the structure's symmetry forbids. Where it makes a site's atoms differ, the largest is given. An NQR line leaves out the hyperfine field of that order, which would split it.", "The remaining notes are on the crystal's structure and ground state.", "In our tests on oxides, the gap in r²SCAN with a U missed measured ones by 0.5 eV on average, and was about as often too wide as too narrow.", "r²SCAN+U can choose the wrong magnetic order, or give one to a crystal that really has none."], "caution": "The crystal's structure or ground state is in some doubt; see the notes after the results.", "values": {"sites": {"Ba1": {"Vzz_1e21_V_per_m2": 3.77, "asymmetry": 0.0, "isotope": "137Ba", "quadrupole_coupling_size_MHz": 21.5, "highest_NQR_line_MHz": 10.8}, "Ba2": {"Vzz_1e21_V_per_m2": 3.1, "asymmetry": 0.0, "isotope": "137Ba", "quadrupole_coupling_size_MHz": 17.7, "highest_NQR_line_MHz": 8.85}, "Ba3": {"Vzz_1e21_V_per_m2": 2.69, "asymmetry": 0.0, "isotope": "137Ba", "quadrupole_coupling_size_MHz": 15.3, "highest_NQR_line_MHz": 7.66}, "Ba4": {"Vzz_1e21_V_per_m2": 10.2, "asymmetry": 0.0, "isotope": "137Ba", "quadrupole_coupling_size_MHz": 57.9, "highest_NQR_line_MHz": 29.0}, "Ba5": {"Vzz_1e21_V_per_m2": 2.41, "asymmetry": 0.0, "isotope": "137Ba", "quadrupole_coupling_size_MHz": 13.8, "highest_NQR_line_MHz": 6.89}, "Ba6": {"Vzz_1e21_V_per_m2": 5.57, "asymmetry": 0.0, "isotope": "137Ba", "quadrupole_coupling_size_MHz": 31.8, "highest_NQR_line_MHz": 15.9}, "Gd1": {"Vzz_1e21_V_per_m2": 2.68, "asymmetry": 0.0, "isotope": "155Gd", "quadrupole_coupling_size_MHz": 82.2, "highest_NQR_line_MHz": 41.1}, "Gd2": {"Vzz_1e21_V_per_m2": -2.12, "asymmetry": 0.0, "isotope": "155Gd", "quadrupole_coupling_size_MHz": 65.2, "highest_NQR_line_MHz": 32.6}, "Fe1": {"Vzz_1e21_V_per_m2": 0.173, "asymmetry": 0.0}, "Fe2": {"Vzz_1e21_V_per_m2": -0.46, "asymmetry": 0.0}, "Fe3": {"Vzz_1e21_V_per_m2": 0.33, "asymmetry": 0.0}, "Fe4": {"Vzz_1e21_V_per_m2": 0.072, "asymmetry": 0.0}, "O1": {"Vzz_1e21_V_per_m2": 9.15, "asymmetry": 0.12, "Vzz_axis": "towards a neighbouring Fe", "isotope": "17O", "quadrupole_coupling_size_MHz": 5.66, "highest_NQR_line_MHz": 1.69}, "O2": {"Vzz_1e21_V_per_m2": 8.99, "asymmetry": 0.11, "Vzz_axis": "towards a neighbouring Fe", "isotope": "17O", "quadrupole_coupling_size_MHz": 5.56, "highest_NQR_line_MHz": 1.66}, "O3": {"Vzz_1e21_V_per_m2": -10.4, "asymmetry": 0.36, "Vzz_axis": "at right angles to c", "isotope": "17O", "quadrupole_coupling_size_MHz": 6.46, "highest_NQR_line_MHz": 1.89}, "O4": {"Vzz_1e21_V_per_m2": 10.3, "asymmetry": 0.51, "Vzz_axis": "towards a neighbouring Fe", "isotope": "17O", "quadrupole_coupling_size_MHz": 6.4, "highest_NQR_line_MHz": 1.84}, "O5": {"Vzz_1e21_V_per_m2": 8.12, "asymmetry": 0.03, "Vzz_axis": "towards a neighbouring Fe", "isotope": "17O", "quadrupole_coupling_size_MHz": 5.02, "highest_NQR_line_MHz": 1.51}, "O6": {"Vzz_1e21_V_per_m2": 3.0, "asymmetry": 0.09, "Vzz_axis": "towards a neighbouring Fe", "isotope": "17O", "quadrupole_coupling_size_MHz": 1.86, "highest_NQR_line_MHz": 0.557}}}, "structure": {"cell": {"a": 5.84, "c": 14.449}, "sites": [["Ba", "1a", 0, 0, 0], ["Ba", "1a", 0, 0, 0.4988], ["Ba", "1b", "1/3", "2/3", 0.1508], ["Ba", "1b", "1/3", "2/3", 0.8541], ["Ba", "1c", "2/3", "1/3", 0.3417], ["Ba", "1c", "2/3", "1/3", 0.6595], ["Gd", "1a", 0, 0, 0.2484], ["Gd", "1a", 0, 0, 0.7495], ["Fe", "1b", "1/3", "2/3", 0.409], ["Fe", "1b", "1/3", "2/3", 0.5891], ["Fe", "1c", "2/3", "1/3", 0.0905], ["Fe", "1c", "2/3", "1/3", 0.907], ["O", "3d", 0.1797, 0.8203, 0.6554], ["O", "3d", 0.1807, 0.8193, 0.3423], ["O", "3d", 0.4763, 0.5237, 0.4963], ["O", "3d", 0.5202, 0.4798, 0.0102], ["O", "3d", 0.8187, 0.1813, 0.1637], ["O", "3d", 0.8269, 0.1731, 0.8383]], "relaxed_in": "r²SCAN+U (U = 2.5 eV on Fe)", "starting_structure": "a guess, made by putting other elements into another crystal's structure, and relaxing or resizing it with learned potentials"}, "ground_state": {"method": "r²SCAN+U", "program": "dft", "energy_above_hull_meV_per_atom": 11, "magnetic_order": "ferrimagnetic"}, "notes_on_the_results": {"notes": ["By Löwdin's projections, O1's p orbital along the axis of Vzz holds 1.48 electrons, and the two across it 1.73 each on average; O3's p orbital along the axis of Vzz holds 1.79 electrons, and the two across it 1.56 each on average; O4's p orbital along the axis of Vzz holds 1.48 electrons, and the two across it 1.74 each on average. These counts move charge from anions to cations, so they compare only between sites with like neighbours, and to about 0.03 electron. In our tests such counts followed large changes of a gradient, but not always those of about 10%.", "The remaining notes are on the crystal's structure and ground state.", "The crystal's relaxation began in space group P6_3/mmc with 30 atoms in the primitive cell, and didn't keep that symmetry.", "Against the structure on which the magnetic orders were first compared, the lowest one's relaxation shifts atoms by up to 0.14 Å.", "The electrons with a U may settle in several states, and this is the lowest that a search found in this cell."]}, "run_times": {"this_property": ["r²SCAN+U single point with electric field gradients (30 atoms, 144 k-points, spin-polarised): 3.1 min on 16 vCPUs (Intel Xeon).", "r²SCAN+U single point, 2 runs (30 atoms, 144 k-points, spin-polarised): 8.9 to 11 min each on 16 vCPUs (Intel Xeon).", "Together these used 6.2 vCPU-hours."]}}